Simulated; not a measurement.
{"formula": "ZrIr6Zn5", "space_group": "Cmmm", "property": "Mössbauer parameters", "of": {"nucleus": "193Ir"}, "method": {"name": "r²SCAN", "program": "dft", "known_error": "These runs use's own PAW data, which differ from the ground state's."}, "notes": ["Spin–orbit coupling is left out, which can move the gradients at and beside Ir. In our tests it moved some heavy elements' by next to nothing, and Bi's in Bi₂Se₃ by over half."], "caution": "Some of these results are doubtful; see the notes after them.", "structure": {"cell": {"a": 4.318, "b": 12.888, "c": 6.128}, "sites": [["Zr", "2a", 0, 0, 0], ["Ir", "4l", 0, 0.5, 0.2633], ["Ir", "8n", 0, 0.1721, 0.2556], ["Zn", "2d", 0, 0, 0.5], ["Zn", "4i", 0, 0.3352, 0], ["Zn", "4j", 0, 0.3354, 0.5]], "relaxed_in": "r²SCAN", "starting_structure": "a calculated one from the Alexandria database"}, "values": {"sites": {"Ir1": {"isomer_shift_mm_per_s": -0.5, "quadrupole_splitting_mm_per_s": 0.7, "Vzz_1e21_V_per_m2": 4.42, "asymmetry": 0.43, "Vzz_axis": "along a"}, "Ir2": {"isomer_shift_mm_per_s": -0.91, "quadrupole_splitting_mm_per_s": 0.55, "Vzz_1e21_V_per_m2": 3.28, "asymmetry": 0.78, "Vzz_axis": "at 20° to its shortest bond (to Zn)"}}, "mean_isomer_shift_mm_per_s": -0.77}, "ground_state": {"method": "r²SCAN", "program": "dft", "energy_above_hull_meV_per_atom": 71, "magnetic_order": "none"}, "notes_on_the_results": {"notes": ["The parameters are for atoms at rest. Velocities are for the γ ray of 73 keV. The splitting has the sign of eQVzz, for the ground level's tabulated quadrupole moment Q of +751 mb (Stone, IAEA, INDC(NDS)-0833, 2021). A site's number counts its element's sites in the structure's order.", "At Ir1, a coarser mesh of k-points changes the quadrupole splitting by 0.10 mm/s.", "At Ir2, a coarser mesh of k-points changes the quadrupole splitting by 0.04 mm/s.", "By Löwdin's projections in the DFT code, Ir1's d orbitals hold 8.34 electrons, and dxy + dx²−y² − (dxz + dyz)/2 − dz² is +0.05, with z along the axis of Vzz; Ir2's d orbitals hold 8.36 electrons, and dxy + dx²−y² − (dxz + dyz)/2 − dz² is +0.05, with z along the axis of Vzz. These counts move charge from anions to cations, so they compare only between sites with like neighbours, and to about 0.03 electron. A positive imbalance makes Vzz more positive, but uneven p orbitals, which aren't counted, often outweigh it.", "The isomer shift is against Ir metal, from the density at the nucleus by a straight line that is fitted to the measured shifts of 7 sites. So few sites make the known error itself unsure, and five of them are complex ions, which we calculated in salts of our own choice."]}, "run_times": {"this_property": ["r²SCAN single point with electric field gradients (12 atoms, 1,050 k-points): 1.7 min on 4 vCPUs (Intel Xeon).", "r²SCAN single point with electric field gradients on a coarser k-mesh as a check (12 atoms, 540 k-points): 20 s on 4 vCPUs (Intel Xeon).", "r²SCAN single point (12 atoms, 540 k-points): 17 s on 16 vCPUs (AMD EPYC).", "Together these used 13 vCPU-minutes."]}}